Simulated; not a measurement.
{"formula": "TlHgPuBr6", "space_group": "P-31c", "property": "magnetic ground state among collinear orders", "method": {"name": "r²SCAN+U (U = 1 eV on Pu)", "program": "dft", "known_error": "Our tests don't give its error for the magnetic order of a compound of Np or Pu, and it can choose the wrong order, or give one to a crystal that really has none."}, "notes": ["The moments are spins alone, and a site's is that within a sphere whose radius is about 0.4 of its atom's shortest bond.", "The values with spin–orbit coupling rest on a further run, with no atom moved and the spins started along c. All the others leave it out. A small change in an actinide's spin doesn't show that the coupling matters little.", "The moments on plutonium are the spins alone, without the orbital moment, which opposes the spin and is usually as large or larger. The real moments on plutonium, and their order, may be quite different, or they may vanish. With five 5f electrons plutonium's real moment is about 1 μB at most, and with six it is zero, so a larger spin here doesn't mean a larger real moment.", "With spin–orbit coupling a gap in r²SCAN+U is usually too narrow, so it needn't be nearer the real one than the gap without."], "caution": "Some of these results are doubtful; see the notes after them.", "structure": {"cell": {"a": 7.377, "c": 14.291}, "sites": [["Tl", "2b", 0, 0, 0], ["Hg", "2c", "1/3", "2/3", 0.25], ["Pu", "2d", "2/3", "1/3", 0.25], ["Br", "12i", 0.0063, 0.3696, 0.1348]], "relaxed_in": "r²SCAN+U (U = 1 eV on Pu)", "starting_structure": "a calculated one from the Alexandria database"}, "values": {"magnetic_order": "ferromagnetic", "kind_of_order_is_decided_in_this_method": false, "net_moment_μB_per_formula_unit": 5.0, "magnetisation_T": 0.17, "site_moments_μB": {"Pu": 4.81}, "with_spin_orbit": {"sizes_of_spin_moments_μB": {"Pu": 4.65}, "net_spin_moment_μB_per_formula_unit": 4.86}, "without_it_on_the_same_k_points": {"sizes_of_spin_moments_μB": {"Pu": 4.81}, "net_spin_moment_μB_per_formula_unit": 5.0}, "list_of_orders": [{"order": "parallel spins", "energy_meV_per_magnetic_atom": 0}, {"order": "spins opposed in none of the Pu–Pu pairs at 7.38 Å and half at 8.31 Å", "energy_meV_per_magnetic_atom": 0.0}, {"order": "spins opposed in 2/3 of the Pu–Pu pairs at 7.38 Å and all at 8.31 Å", "energy_meV_per_magnetic_atom": 0.1}, {"order": "spins opposed in none of the Pu–Pu pairs at 7.38 Å and all at 8.31 Å", "energy_meV_per_magnetic_atom": 0.1}]}, "ground_state": {"method": "r²SCAN+U", "program": "dft", "energy_above_hull_meV_per_atom": 47}, "notes_on_the_results": {"notes": ["By their coarse meshes of k-points, the list's energies can be several meV off.", "The magnetic order is undecided, since the lowest states are too close to rank with confidence. One of them has opposed spins and no net moment, and the values are for another. The spins lie 7.4 Å or more apart and hardly couple, so they would be paramagnetic at all but the lowest temperatures.", "This is the lowest state found from nine collinear starts. The list's distances and energies, per Pu, are from rougher runs with fewer k-points, on the structure relaxed from parallel spins. In the rougher runs, an opposed order at +0.1 meV per Pu has a gap in r²SCAN+U that is 0.06 eV wider than parallel spins'. The list leaves out further states, from +0.1 up.", "An order of the f orbitals strains the crystal by up to 0.3% and shifts atoms by up to 0.03 Å, which is averaged out in the structure that is given.", "The electrons with a U may settle in several states, and this is the lowest that a search found in this cell. The orbitals with a U have less symmetry than the starting structure, and the atoms were free to follow. A run that starts from free atoms' orbitals, with high parallel spins, ends instead in a metal. That lies 55 meV per atom above the lowest state that a search of the orbitals finds, with both on a starting guess that a learned potential had relaxed and DFT hadn't."]}}